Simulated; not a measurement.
{"formula": "ZrPt5Au2", "space_group": "Fmmm", "property": "optical response and colour of a metal", "method": {"name": "r²SCAN", "program": "dft", "known_error": "In our tests on 21 metals, its reflectance near 633 nm missed the measured one by 4 percentage points in the median, but by 19 to 28 in copper, TiN and AuAl₂, and in an earlier test by 38 in VN."}, "notes": ["The spectrum is that of independent particles, without local fields or spin–orbit coupling. The free electrons' damping isn't calculated, but taken as 0.1 eV. The transitions between bands are smeared by 0.1 eV, and their lifetimes, which would smooth peaks and dips, are left out.", "A reflectance is a flat surface's at normal incidence, and the colour is that of its mirror reflection in daylight. They and ε are means over polarisations. The film is free-standing and has that mean ε, and the sunlight is AM1.5G. The sphere is far smaller than the wavelength, and a value for a range is a mean over photon energy.", "r²SCAN puts the filled d bands of Au too high, so any transitions from them begin too low, in a true metal by some tenths of an eV.", "The lowest plasmon is taken as the first energy at which ε₁ rises through zero with an ε₂ under 2, or under 5 if that zero is sharp."], "structure": {"cell": {"a": 5.757, "b": 7.84, "c": 11.601}, "sites": [["Zr", "4a", 0, 0, 0], ["Pt", "4b", 0, 0, 0.5], ["Pt", "16j", 0.25, 0.25, 0.1228], ["Au", "8i", 0, 0, 0.254]], "relaxed_in": "r²SCAN", "starting_structure": "a calculated one from the Alexandria database"}, "values": {"unscreened_plasma_energy_of_free_electrons_eV": 3.29, "least_unscreened_plasma_energy_over_polarisations_eV": 2.68, "polarisation_of_plasmon_and_onset": "along b", "lowest_plasmon_eV": null, "interband_onset_eV": null, "reflectance_percent": {"450 nm": 64, "550 nm": 68, "633 nm": 63, "650 nm": 64}, "permittivity_at_633_nm": {"ε1": -0.65, "ε2": 35}, "interband_ε2": {"0.5 eV": 78, "0.75 eV": 50, "1 eV": 45, "1.25 eV": 44, "1.5 eV": 42, "2 eV": 35, "3 eV": 13, "5 eV": 8.5}, "plasmonic_quality_−ε1/ε2_at_633_nm": 0.02, "colour_CIELAB": {"L*": 85, "a*": -4, "b*": 2, "C*": 4}, "sunlight_absorbed_by_an_opaque_piece_percent": 36, "daylight_through_a_10_nm_film_percent": 12, "width_of_hyperbolic_range_eV": 0.0, "absorption_of_a_small_sphere_in_water_um2_per_um3": {"400 to 700 nm": 11, "700 to 1350 nm": 3.1}, "mean_interband_ε2_from_800_to_2500_nm": 49}, "ground_state": {"method": "r²SCAN", "program": "dft", "energy_above_hull_meV_per_atom": 85, "magnetic_order": "none"}, "notes_on_the_results": {"notes": ["The free electrons' plasma energy is 3.29 eV (2.7 along a, 3.7 along b and 3.4 along c). The plasmon is given for light polarised along b, where the crystal conducts best. That polarisation's ε₁ first rises through zero at 0.96 eV, but with an ε₂ of 37 that is too damped to count as a plasmon. That polarisation has no plasmon up to 24 eV.", "For light polarised along b, the ε₂ of the transitions between bands is already over 1 at 0.3 eV, the lowest energy that is looked at, so no onset is given.", "At 633 nm, by axis, ε is −1.9 + 34i along a, −7.9 + 33i along b and 7.8 + 39i along c. Depending on the polarisation, it reflects 63% along a, 66% along b and 62% along c, a contrast of 4 points.", "The absorption of a small sphere of it in water has no strong, clear peak between 0.5 and 5 eV, but rises to 61 μm² per μm³ by 5 eV. The sphere's plasmon needs ε₁ near −3.5 and a small ε₂.", "From 0.3 eV, the lowest energy that is looked at, to 0.95 eV, ε₁ is negative for one polarisation and positive for another, and that is the widest of several such stretches. But to count as hyperbolic it has to be larger in size than ε₂ in both, and no such range is 0.05 eV wide. Within that stretch it comes nearest at 0.79 eV, where ε is 15 + 58i along a, −14 + 47i along b and 14 + 46i along c."]}, "run_times": {"this_property": ["r²SCAN single point with independent-particle optics (8 atoms, 504 k-points, 142 bands, k·p interpolation between the k-points): 3.1 min on 4 vCPUs (AMD EPYC)."]}}